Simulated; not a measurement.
{"formula": "Ge", "crystal": "Ge", "space_group": "Fd-3m", "property": "how much a point defect lowers the lattice thermal conductivity", "of": {"defect": "O on Ge's site", "site": "8a (0.125, 0.125, 0.125)", "charge": 0, "unpaired_electrons": 0, "guest's_distance_from_that_site_in_r²SCAN_Å": 0.98, "masses_amu": {"O": 16.0, "Ge": 72.6}, "1e20_per_cm3_as_percent_of_the_atoms": 0.23}, "series": ["Defects on Ge's site in Ge, at a charge of 0, as scatterers of heat", "O on Ge's site in Ge, at each charge, as a scatterer of heat", "O on Ge's site in different crystals, at a charge of 0, as a scatterer of heat"], "method": {"programs": "VASP 6.6.1 for the forces, phono3py 4.13 for three-phonon scattering and the Boltzmann equation, FourPhonon 1.3 for four-phonon scattering, and our own scripts for the sum over the three lowest branches, isotope scattering (by Tamura's formula), relaxations, force constants and T-matrix", "steps": ["The defect's spin and starting structure were taken from a separate search of ours in VASP, among several structures.", "It was relaxed in r²SCAN in supercells of 64 and 216 sites, and from r²SCAN's structure in HSE06 and in PBEsol in 64, each at that method's own lattice constants. Since one k-point can distort a defect in the small supercell, r²SCAN relaxed it there with 4 symmetric ones, and the force that one alone then leaves was taken out of the other two methods' relaxations. Its distances and stretching constants are given for the large supercell in r²SCAN, and for the small one in the other two.", "In each of those, force constants were calculated for the guest and its first neighbours, and for any far-moved or spin-bearing atoms and their neighbours, by moves of ±0.02 Å, with symmetry used for equivalent atoms. In r²SCAN's small supercell that was done for the nearest 19 atoms, out to about the second neighbours, and every method takes the outer ones' part from there. HSE06 and PBEsol take the change from the small supercell to the large one from r²SCAN. Further out, to about 11 Å, the change in the force constants comes from the defect's strain and the pure crystal's third-order constants.", "Each phonon's rate of scattering is the T-matrix's, which holds to all orders for one defect in an endless crystal (after Mingo and others, 2010). It's averaged over the defect's orientations, multiplied by the concentration, and added to the phonon's other rates. A rate that is given for a frequency is a weighted mean over the phonons within about 12% of it, each scaled to it as the fourth power (or within about 20% and as the square, for the pure crystal's). So near a sharp resonance it can be far from the rate at that very frequency. Mass and bonds interfere, so their separate parts don't add up to the whole. A resonance here is a frequency at which one scattering channel's phase shift rises through an odd multiple of π/2, where that channel scatters as strongly as it can. It may be sharp or very broad, and is counted only if the shift goes on by at least 0.1π before it falls back. The shifts are found with the crystal's spectrum smoothed over about 0.2% of its highest frequency, so a resonance that needs a sharper feature of that spectrum, such as a flat band's edge, isn't counted. In 200 tests on coarser grids of frequencies and wavevectors, 96% gave the same result within 3%. In the others the lowest resonance moved by up to 60%, or was found on only one grid.", "The pure crystal was relaxed in each method, at 0 K and with no thermal expansion. HSE06's was relaxed in r²SCAN with the hybrid's change in the forces and stress added, as found in a supercell of 64 atoms.", "Its harmonic force constants come from moving each atom by ±0.02 Å, in r²SCAN in a supercell of 216 atoms. HSE06's and PBEsol's are those, plus the method's own difference from r²SCAN in 64 atoms. Each supercell has one k-point, away from Γ, and a cutoff of 420 eV. The host's Ge has its d shell in the PAW core.", "Its third- and fourth-order constants were fitted to the forces in small, randomly shaken supercells, in r²SCAN and in PBEsol. HSE06 has no fit of its own. It takes r²SCAN's, with the third order multiplied by 1.01, the ratio of the two methods' cubic forces in one shaken supercell.", "The conductivity is the lattice's alone, with three-phonon, four-phonon and natural isotope scattering, and is a mean over directions unless one is named. Relaxation times were summed over a mesh of 29,791 wavevectors, except in the three lowest branches, which our own script summed over 6,000 distinct ones that crowd towards Γ. There the three- and four-phonon rates are interpolated, with the three-phonon ones near Γ calculated on meshes two and four times as fine. For longer waves than were calculated, both are taken to fall as the square of the frequency. What the full solution of the Boltzmann equation adds to the relaxation times' result was taken from a mesh of 9,261 wavevectors, and the tunnelling between branches was added."], "known_error": "This method missed our pass mark against measurements at 300 K. For 11 impurities that give few free carriers, r²SCAN's added thermal resistivity is typically off by a factor of 1.6, either way, where the mark was 1.5. The worst three are off by 2.5 to 3, and the conductivity itself typically by 22%. Of 21 pairs of their samples that differ clearly, 15 are in the right order. A twelfth impurity gave no result. The change in the force constants is cut off beyond the nearest atoms, in every method alike. Against r²SCAN's own forces for a frozen sound wave, on ten dopants, that put the bonds' part of the scattering off by about 10% in the middle of the acoustic band, and by a typical factor of 1.5 (2.7 at worst) at the lowest frequencies tested, either way. Against published calculations of 12 defects, r²SCAN's added resistivity is within 40% for nine. For three shallow dopants it's about two to four times smaller than theirs, which we haven't explained."}, "results": {"r²SCAN": {"mean_conductivity_at_300_K_W_per_m_K": {"pure": 57.9, "1e17 per cm³": 57.7, "1e18 per cm³": 55.8, "1e19 per cm³": 44.9, "1e20 per cm³": 21.4, "1e21 per cm³": 6.17}, "defects_per_cm3_that_lower_it_by": {"a tenth": 3.2e+18, "half": 4.9e+19}, "with_1e20_defects_per_cm3": {"fall_at_300_K_percent": 63, "added_thermal_resistivity_at_300_K_m_K_per_kW": 29, "conductivity_at_300_K_with_part_of_the_scattering_W_per_m_K": {"the change of mass alone": 50.1, "the change of the bonds alone": 20.4}, "other_conductivities_W_per_m_K": {"at 200 K": {"pure": 90.7, "with_defects": 27.2}, "at 400 K": {"pure": 42.4, "with_defects": 18.0}, "at 600 K": {"pure": 27.0, "with_defects": 13.8}, "with boundaries that limit free paths to 20 nm, at 300 K": {"pure": 8.64, "with_defects": 5.56}, "with boundaries that limit free paths to 100 nm, at 300 K": {"pure": 19.9, "with_defects": 8.86}, "with boundaries that limit free paths to 1000 nm, at 300 K": {"pure": 37.5, "with_defects": 12.7}}, "below_which_half_of_the_heat_is_carried_by_relaxation_times_at_300_K": {"frequency_THz": {"pure": 1.7}, "free_path_nm": {"pure": 270}}, "mean_scattering_rates_of_phonons_at_300_K_per_ns": {"0.5 THz": {"by_the_defects": 0.26, "by_their_mass_alone": 0.0064, "by_their_bonds_alone": 0.28, "in_the_pure_crystal": 0.72}, "1 THz": {"by_the_defects": 6.6, "by_their_mass_alone": 0.11, "by_their_bonds_alone": 18, "in_the_pure_crystal": 3.2}, "1.5 THz": {"by_the_defects": 110, "by_their_mass_alone": 0.61, "by_their_bonds_alone": 110, "in_the_pure_crystal": 8.7}, "2 THz": {"by_the_defects": 100, "by_their_mass_alone": 3.6, "by_their_bonds_alone": 100, "in_the_pure_crystal": 21}, "3 THz": {"by_the_defects": 100, "by_their_mass_alone": 23, "by_their_bonds_alone": 96, "in_the_pure_crystal": 58}, "4 THz": {"by_the_defects": 98, "by_their_mass_alone": 32, "by_their_bonds_alone": 56, "in_the_pure_crystal": 55}}}, "lowest_resonance": {"frequency_THz": 1.5}, "the_guest's_neighbours": [{"to": "2 Ge", "distance_Å": 1.86, "stretching_constant_eV_per_Å2": 11.2}, {"to": "2 Ge", "distance_Å": 2.93, "stretching_constant_eV_per_Å2": -0.1}], "Ge's_neighbours_in_the_pure_crystal": [{"to": "4 Ge", "distance_Å": 2.46, "stretching_constant_eV_per_Å2": 6.8}], "principal_stiffnesses_against_moving_that_atom_alone_eV_per_Å2": {"O": [0.9, 3.7, 23.0], "Ge in the pure crystal": [11.7, 11.7, 11.7]}}, "HSE06": {"no_result": "Relaxed in HSE06 with one k-point, an atom moved 0.87 Å from its place in r²SCAN. But with the effect of 4 symmetric k-points added, as found in r²SCAN, the structure that it reached lies 0.070 eV above its unrelaxed start. So that move is probably false, and no values are given."}, "PBEsol": {"no_result": "Relaxed in PBEsol with one k-point, it left r²SCAN's structure, so it was relaxed again with 4 symmetric ones. Relaxed in PBEsol, in the small supercell with 4 symmetric k-points, its highest filled level lies only 0.07 eV below the lowest empty one of that spin. Its vibrations would then mix those levels, which force constants don't describe."}}, "agreement": "Fewer than two methods gave a result, so there's nothing to compare.", "structure": {"host": {"cell_in_Å": {"r²SCAN": {"a": 5.68}, "HSE06": {"a": 5.675}, "PBEsol": {"a": 5.701}}, "sites_in_r²SCAN": [["Ge", "8a", 0.125, 0.125, 0.125]], "origin_choice": 2, "starting_structure": "a measured one from the Crystallography Open Database"}, "the_guest's_place_in_r²SCAN_as_fractions_of_the_cell": [0.125, 0.125, 0.952], "nearby_atoms_in_r²SCAN_in_Å_from_the_guest_with_x_along_a_and_y_in_the_plane_of_a_and_b": [["O", 0.0, 0.0, 0.0], ["Ge", 1.24, 1.24, -0.61], ["Ge", -1.24, -1.24, -0.61], ["Ge", 1.13, -1.13, 2.45], ["Ge", -1.13, 1.13, 2.45], ["Ge", 0.04, -2.86, -1.93], ["Ge", 2.86, -0.04, -1.93], ["Ge", -0.04, 2.86, -1.93], ["Ge", -2.86, 0.04, -1.93], ["Ge", -2.68, -2.68, 0.97], ["Ge", 2.68, 2.68, 0.97], ["Ge", -2.66, 2.66, 1.04], ["Ge", 2.66, -2.66, 1.04], ["Ge", 1.45, -1.45, -3.35], ["Ge", -1.45, 1.45, -3.35]]}, "notes": {"on all the methods": ["These values are for this defect alone, spread at random, with no clusters or precipitates. The higher concentrations may be far more than the crystal can dissolve.", "In r²SCAN the guest has moved 1.0 Å off the site of the Ge that it replaces, so it isn't a plain substitution.", "Spin–orbit coupling is left out.", "In r²SCAN, the added resistivity at 1e20 per cm³ changes by 2.6% without the finest mesh of wavevectors, by relaxation times, and by 1.8% if the second neighbours' own force constants come from the strain alone.", "In the small supercell, one k-point leaves a force of up to 0.18 eV/Å in r²SCAN on the structure that was relaxed with several. So the defect feels its periodic images strongly there, and the other methods' differences from r²SCAN are less sure.", "The pure crystal's band gap closes, or nearly so, at Γ in PBEsol. The supercells' k-points avoid Γ, and have a gap.", "The pure crystal's own force constants and scattering rates were calculated once beforehand, in 178 core-hours, which the runs below leave out."], "on r²SCAN": ["The guest is held so loosely that it would move by 0.23 Å (root mean square) along its softest direction at 300 K, against 0.08 Å in the pure crystal. Harmonic force constants describe that poorly, so these values are rough.", "Its highest filled level lies only 0.26 eV below the lowest empty one of that spin. The force constants are sensitive to that gap, and phonons may also scatter by exciting the electrons, which is left out.", "Left free, it lost some of the symmetry of r²SCAN's structure in the small supercell, but gained only 3 meV by that. The single k-point lacks that symmetry too and is the likely cause, so it was relaxed again with the symmetry held, and that is the structure used."]}, "run_times": ["r²SCAN relaxation in VASP, 7 runs (64 to 216 atoms): 117 to 1,938 s each on 32 vCPUs (AMD EPYC, Intel Xeon).", "r²SCAN relaxation in VASP, 2 runs (64 atoms): 74 to 83 s each on 16 vCPUs (AMD EPYC, Intel Xeon).", "r²SCAN force constants in VASP, 2 runs (64 atoms): 1,649 to 2,632 s each on 16 vCPUs (AMD EPYC, Intel Xeon).", "the change in the force constants, and the supercell's stability, 12 runs: 1 to 2 s each on 4 vCPUs (AMD EPYC, Intel Xeon).", "r²SCAN force constants in VASP, 11 runs (216 atoms): 962 to 2,570 s each on 32 vCPUs (AMD EPYC, Intel Xeon).", "the T-matrix, and the Boltzmann equation in phono3py, 2 runs: 301 to 306 s each on 16 vCPUs (Intel Xeon).", "the scattering's phase shifts, for any resonances, 2 runs: 70 to 73 s each on 16 vCPUs (Intel Xeon).", "HSE06 relaxation in VASP, 5 runs (64 atoms): 268 to 1,539 s each on 16 vCPUs (AMD EPYC).", "HSE06 force constants in VASP (64 atoms): 2,349 s on 16 vCPUs (Intel Xeon).", "PBEsol relaxation in VASP, 2 runs (64 atoms): 195 to 344 s each on 16 vCPUs (AMD EPYC).", "PBEsol force constants in VASP (64 atoms): 615 s on 16 vCPUs (AMD EPYC).", "PBEsol relaxation in VASP, 2 runs (64 atoms): 333 to 791 s each on 32 vCPUs (AMD EPYC, Intel Xeon)."]}